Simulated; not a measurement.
{"formula": "Ca6Ni5O15", "space_group": "P2_1", "property": "dielectric response", "method": {"name": "r²SCAN+U (U = 2.4 eV on Ni) finite displacements for the vibrations and the Born charges, by forces and Berry phases, and HSE06 perturbation theory for the electronic permittivity, at 0 K, in its magnetic order", "program": "dft", "known_error": "In our tests of this method on magnetic insulators in which HSE06 gave a value, most of them with a U, the electronic permittivity was typically 5% from the measured one (12 crystals, whose mean errors reached 10%), and the static one typically 7% (15, many measured at room temperature, whose mean errors reached 21%)."}, "notes": ["Perturbation theory here doesn't take r²SCAN with spin, so the electronic permittivity is HSE06's, on the same structure.", "The indices and the reflectance, at normal incidence, hold well below the gap and above the vibrations, and the polarisability is by Clausius and Mossotti's relation. A single permittivity is a mean over directions, and the single index and the reflectance follow from the mean electronic permittivity. The principal indices are listed lowest first, and the birefringence is their spread.", "Tensors have x along a and y in the plane of a and b, and a Born tensor is that of the atom at its site's listed position, with a row for each direction of the field. An element's sites are numbered in the structure's order.", "The listed frequencies are harmonic, at Γ and transverse, with each degenerate set given once. Stability away from Γ wasn't calculated.", "The remaining notes are on the crystal's structure and ground state.", "In our tests on oxides, the gap in r²SCAN with a U missed measured ones by 0.5 eV on average, and was about as often too wide as too narrow.", "r²SCAN+U can choose the wrong magnetic order, or give one to a crystal that really has none.", "With a U, an order of the d orbitals can distort a crystal far more than it really does."], "caution": "Some of these results are doubtful; see the notes after them.", "values": {"static_permittivity": null, "electronic_permittivity": 5.19, "ionic_permittivity": null, "refractive_index": 2.28, "principal_refractive_indices": [2.064, 2.066, 2.653], "birefringence": 0.589, "reflectance_below_the_gap": 0.152, "electronic_polarisability_Å3_per_formula_unit": 41.2, "static_permittivity_tensor": null, "electronic_permittivity_tensor": [[5.39, 0, -1.36], [0, 4.27, 0], [-1.36, 0, 5.92]], "born_charges_e": [{"site": "Ca1", "mean": 2.81, "tensor": [[2.91, 0, 0.13], [-0.01, 2.9, 0.01], [0.25, -0.06, 2.61]]}, {"site": "Ca2", "mean": 2.62, "tensor": [[2.48, -0.15, 0.12], [0.29, 2.95, -0.17], [0.46, 0.41, 2.44]]}, {"site": "Ca3", "mean": 2.73, "tensor": [[2.79, -0.03, 0.13], [0.25, 2.92, -0.16], [0.3, 0.2, 2.47]]}, {"site": "Ca4", "mean": 2.72, "tensor": [[2.69, -0.1, 0.26], [-0.07, 2.87, 0.11], [0.15, 0.1, 2.59]]}, {"site": "Ca5", "mean": 2.69, "tensor": [[2.58, 0.12, 0.3], [-0.01, 2.88, 0.13], [0.29, -0.05, 2.61]]}, {"site": "Ca6", "mean": 2.64, "tensor": [[2.59, 0.04, 0.62], [-0.07, 2.75, 0.01], [0.05, 0.12, 2.56]]}, {"site": "Ni1", "mean": 2.56, "tensor": [[2.75, -0.07, -1.93], [-0.05, 1.29, 0.13], [-1.89, -0.02, 3.64]]}, {"site": "Ni2", "mean": 2.46, "tensor": [[2.64, 0.16, -1.67], [-0.07, 1.35, 0.19], [-1.66, -0.09, 3.39]]}, {"site": "Ni3", "mean": 2.46, "tensor": [[2.61, -0.07, -1.66], [0.09, 1.3, -0.13], [-1.44, 0.07, 3.48]]}, {"site": "Ni4", "mean": 2.09, "tensor": [[2.16, -0.06, -1.18], [0.07, 1.31, -0.09], [-1.19, 0.14, 2.79]]}, {"site": "Ni5", "mean": 2.1, "tensor": [[2.21, 0.09, -1.25], [-0.09, 1.28, -0.01], [-1.07, -0.1, 2.81]]}, {"site": "O1", "mean": -1.81, "tensor": [[-2.37, 0.38, 0.13], [0.34, -0.79, -0.17], [0, -0.04, -2.26]]}, {"site": "O2", "mean": -1.67, "tensor": [[-2.26, 0.35, 0.27], [0.25, -0.72, -0.07], [0.33, -0.14, -2.04]]}, {"site": "O3", "mean": -1.81, "tensor": [[-1.89, 0.35, 0.32], [0.25, -1.21, 0.35], [0.22, 0.37, -2.33]]}, {"site": "O4", "mean": -1.93, "tensor": [[-2.05, 0.24, 0.43], [0.5, -1.5, 0.39], [0.35, 0.63, -2.24]]}, {"site": "O5", "mean": -1.78, "tensor": [[-1.65, -0.26, 0.8], [-0.19, -2.01, -0.37], [0.78, -0.52, -1.68]]}, {"site": "O6", "mean": -1.76, "tensor": [[-1.68, -0.35, 0.7], [-0.18, -2.02, -0.52], [0.76, -0.39, -1.58]]}, {"site": "O7", "mean": -1.61, "tensor": [[-1.25, 0.44, 0.53], [0.52, -1.42, 0.27], [0.41, 0.31, -2.16]]}, {"site": "O8", "mean": -1.77, "tensor": [[-1.48, 0.58, 0.49], [0.59, -1.59, 0.47], [0.55, 0.31, -2.25]]}, {"site": "O9", "mean": -1.91, "tensor": [[-1.5, 0.1, 0.6], [-0.06, -2.24, -0.15], [0.46, -0.32, -1.99]]}, {"site": "O10", "mean": -1.9, "tensor": [[-1.43, -0.03, 0.8], [-0.21, -2.19, -0.05], [0.59, -0.24, -2.06]]}, {"site": "O11", "mean": -2.09, "tensor": [[-2.49, -0.28, 0.15], [-0.35, -1.65, -0.19], [0.02, -0.38, -2.14]]}, {"site": "O12", "mean": -2.09, "tensor": [[-2.13, -0.66, 0.04], [-0.69, -1.54, -0.02], [0.12, -0.11, -2.6]]}, {"site": "O13", "mean": -1.8, "tensor": [[-2.18, -0.43, 0.34], [-0.38, -1.22, -0.33], [0.41, -0.11, -1.99]]}, {"site": "O14", "mean": -1.91, "tensor": [[-2.38, -0.29, 0.08], [-0.36, -1.33, -0.27], [0.33, -0.23, -2.01]]}, {"site": "O15", "mean": -2.04, "tensor": [[-1.66, 0.01, 0.45], [-0.12, -2.4, 0.16], [0.4, 0.08, -2.06]]}], "infrared_active_frequencies_cm-1": [55, 63, 89, 106, 107, 108, 119, 121, 125, 134, 134, 138, 139, 143, 147, 154, 155, 159, 163, 166, 171, 174, 174, 177, 186, 186, 190, 194, 194, 198, 198, 203, 204, 210, 212, 213, 214, 218, 219, 222, 227, 227, 229, 232, 233, 234, 243, 244, 245, 248, 250, 251, 251, 267, 268, 270, 271, 274, 276, 279, 281, 282, 283, 289, 291, 299, 306, 309, 313, 322, 330, 332, 333, 351, 357, 358, 364, 365, 368, 378, 378, 383, 383, 393, 396, 396, 401, 403, 411, 411, 413, 414, 416, 423, 426, 431, 433, 438, 441, 451, 453, 461, 464, 465, 467, 477, 480, 488, 488, 496, 503, 512, 514, 520, 521, 522, 528, 531, 533, 536, 539, 540, 546, 548, 550, 553, 558, 563, 564, 568, 572, 575, 575, 576, 582, 590, 590, 594, 597, 598, 602, 605, 607, 609, 621, 639, 641, 642, 646, 658, 671, 674, 679], "permittivity_that_each_adds": null, "other_optical_frequencies_cm-1": [], "highest_polar_longitudinal_frequency_cm-1": 686}, "structure": {"cell": {"a": 6.655, "b": 9.138, "c": 9.783, "beta": 95.17}, "sites": [["Ca", "2a", 0.001, 0, 0.2449], ["Ca", "2a", 0.1857, 0.3003, 0.099], ["Ca", "2a", 0.1928, 0.8047, 0.5918], ["Ca", "2a", 0.3554, 0.969, 0.9243], ["Ca", "2a", 0.3571, 0.475, 0.4283], ["Ca", "2a", 0.4953, 0.3386, 0.7556], ["Ni", "2a", 0.0004, 0.6485, 0.2513], ["Ni", "2a", 0.1976, 0.6427, 0.0511], ["Ni", "2a", 0.2028, 0.1513, 0.5512], ["Ni", "2a", 0.3989, 0.1534, 0.3499], ["Ni", "2a", 0.4034, 0.6446, 0.8533], ["O", "2a", 0.0738, 0.6216, 0.4395], ["O", "2a", 0.0766, 0.1215, 0.9356], ["O", "2a", 0.1517, 0.249, 0.3805], ["O", "2a", 0.1531, 0.7393, 0.8777], ["O", "2a", 0.1581, 0.2952, 0.679], ["O", "2a", 0.1644, 0.7903, 0.18], ["O", "2a", 0.2101, 0.5282, 0.2076], ["O", "2a", 0.2167, 0.0318, 0.7055], ["O", "2a", 0.2606, 0.4771, 0.9466], ["O", "2a", 0.2785, 0.9949, 0.4393], ["O", "2a", 0.3405, 0.0615, 0.1566], ["O", "2a", 0.3402, 0.5704, 0.6726], ["O", "2a", 0.4676, 0.7027, 0.0377], ["O", "2a", 0.473, 0.2139, 0.55], ["O", "2a", 0.4928, 0.3166, 0.2603]], "relaxed_in": "r²SCAN+U (U = 2.4 eV on Ni)", "starting_structure": "a guess, made by putting other elements into another crystal's structure, and relaxing or resizing it with learned potentials"}, "ground_state": {"method": "r²SCAN+U", "program": "dft", "energy_above_hull_meV_per_atom": 30, "magnetic_order": "antiferromagnetic", "kind_of_order_is_decided_in_this_method": false}, "notes_on_the_results": {"notes": ["The static permittivity is too unsure to count as a result. It rests on a soft polar vibration, at about 63 cm⁻¹, which may need a finer k-mesh than this calculation has. As calculated, the static permittivity would be 11.5 along b, and from 11.8 to 31.9 in the plane of a and c, with a mean of 18.4. The polar vibrations' mean frequency, weighted by what each adds and taken over inverse squares, is only roughly 90 cm⁻¹.", "The lowest optical vibration's kinetic energy is 51% O and 46% Ni, and the highest one's 91% O.", "Where the gap without exact exchange is narrow or closed, as it is here, HSE06's electronic permittivity can be far off.", "Whether it has a gap depends on its magnetic state, since it is a metal in at least one other that was tried.", "For comparison, the crystal was relaxed again and calculated wholly in PBEsol, with a U of 6.2 eV on Ni. Its volume there is 1.1% smaller. Its gap on the k-mesh is then 0.94 eV. That gives a mean electronic permittivity of 6.61 and no firm static one, with the lowest vibration at 55 cm⁻¹. That relaxation, and any run in PBEsol with phonons or Berry phases, count in this record's times, but not in its values.", "The remaining notes are on the crystal's structure and ground state.", "The crystal's relaxation began in space group R32 with 26 atoms in the primitive cell, and didn't keep that symmetry.", "Against the structure on which the magnetic orders were first compared, the lowest one's relaxation shifts atoms by up to 0.12 Å."]}, "run_times": {"this_property": ["r²SCAN+U finite-difference Γ-point phonons with their ground state (52 atoms, 40 k-points, spin-polarised): 4.0 h on 16 vCPUs (AMD EPYC).", "r²SCAN+U single point with Berry-phase polarisation, 157 runs (52 atoms, 96 k-points, spin-polarised): 8.8 to 20 min each on 32 vCPUs, summing to 33 h.", "HSE06 single point (52 atoms, 16 k-points, spin-polarised): 2.1 h on 16 vCPUs (AMD EPYC).", "HSE06 DFPT permittivity and Born charges with their ground state (52 atoms, 16 k-points, further k-points of its own for the field's response, spin-polarised): 48 min on 32 vCPUs (AMD EPYC).", "PBEsol+U single point, 3 runs (52 atoms, spin-polarised): from 35 s (16 k-points) to 2.1 min (64 k-points) on 16 vCPUs (AMD EPYC), summing to 3.4 min.", "PBEsol+U search for the lowest filling of the orbitals (52 atoms, 6 k-points, spin-polarised, light settings): 3.8 min on 4 vCPUs (AMD EPYC).", "PBEsol+U relaxation, 2 runs (52 atoms, spin-polarised): 2.6 min (72 k-points, 2 steps) and 4.5 min (36 k-points, 9 steps) on 16 vCPUs (AMD EPYC).", "PBEsol+U single point with band energies, 3 runs (52 atoms, 72 k-points, spin-polarised): from 3.5 min (bands at 34 k-points) to 9.4 min (bands at 155 k-points) on 16 vCPUs (AMD EPYC), summing to 17 min.", "PBEsol+U DFPT Γ-point phonons, permittivity and Born charges with their ground state (52 atoms, 40 k-points, further k-points of its own for the field's response, spin-polarised): 90 min on 16 vCPUs (AMD EPYC).", "Together these used 1216 vCPU-hours."]}}